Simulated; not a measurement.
{"formula": "ScTeSe4", "space_group": "C2/m", "property": "Bader charges", "method": {"name": "r²SCAN+rVV10, with Bader's analysis of the density", "program": "our DFT code", "known_error": "In our tests on over 100 crystals, our DFT code's and VASP's mean charges of an element differed by 0.01 e in the median, and by about 0.3 e at most, in perchlorates, where our DFT code's match a calculation with all the electrons."}, "notes": ["Sites are numbered by element in the order of the structure's list, and are given only where an element's atoms differ by 0.05 e or more.", "A Bader charge is not an oxidation state: in a salt it's usually smaller, and in an alloy it also counts how the atoms share the space.", "Our own script averages the atoms' charges, and gives any maximum of the density on a bond between two like atoms of a non-metal or metalloid to those atoms.", "Electrons between the atoms, as in an electride, count as an atom's unless the density has a maximum there.", "The values leave out spin–orbit coupling."], "values": {"mean_charges_e": {"Sc": 1.77, "Te": 0.91, "Se": -0.67}, "charges_of_unlike_sites_e": {"Se1": -0.54, "Se2": -0.8}, "mean_basin_volumes_Å3": {"Sc": 10.6, "Te": 21.1, "Se": 30.8}}, "structure": {"cell": {"a": 12.078, "b": 3.825, "c": 6.755, "beta": 96.62}, "sites": [["Sc", "2a", 0, 0, 0], ["Te", "2d", 0, 0.5, 0.5], ["Se", "4i", 0.135, 0, 0.3532], ["Se", "4i", 0.3728, 0, 0.1378]], "relaxed_in": "r²SCAN+rVV10", "starting_structure": "a calculated one from the Alexandria database"}, "ground_state": {"method": "r²SCAN+rVV10", "program": "our DFT code", "energy_above_hull_meV_per_atom": 109, "magnetic_order": "none"}, "run_times": {"this_property": ["Our DFT code, r²SCAN+rVV10 single point with Bader charges (6 atoms, 640 k-points): 10 s on 16 vCPUs (AMD EPYC)."]}}